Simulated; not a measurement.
{"formula": "La2Ni12P7", "space_group": "P-6", "property": "relaxed structure and formation energy", "method": {"name": "r²SCAN", "program": "dft", "known_error": "On compounds other than oxides and halides in our tests, it missed measured formation enthalpies by 0.06 eV per atom and volumes by 1.6% on average. Its competing phases and elements may have used any of our builds. Put on one zero, their energies agreed within 0.13 meV per atom in nine of ten, but about one magnetic run in fifty ended in another state."}, "notes": ["A learned potential took the relaxation's first steps, and DFT finished it. No distortion of lower symmetry was looked for, except any that an order of spins or orbitals brings, so the crystal may be unstable against one.", "The hull is built from a list of measured and predicted phases of these elements, in the same method. Most of those were relaxed by a learned potential and then loosely by DFT, which in a few left the potential's cell as it was.", "In our tests the cohesive energies of 22 transition metals missed by 0.4 eV per atom on average, and a compound carries its elements' errors in proportion.", "The states at the Fermi level are averaged over about 0.1 eV.", "A label such as La1 counts that element's sites, in the structure's order.", "The formation energy is relative to double hcp La, ferromagnetic fcc Ni and black P (measured enthalpies usually start from red P or else from white P, which lies higher).", "Our list of phases has no other structure of this formula, so none was compared."], "values": {"formation_energy_eV_per_atom": -0.755, "energy_above_hull_meV_per_atom": 60, "cohesive_energy_eV_per_atom": 4.92, "band_gap_eV": 0.0, "states_at_fermi_level_per_eV_per_atom": 0.44, "unenhanced_sommerfeld_coefficient_mJ_per_K2_per_mol_of_atoms": 1.04, "density_g_per_cm3": 7.39, "volume_Å3_per_atom": 12.82, "magnetic_order": "none", "dimensions_of_bonding": 3, "is_polar": false, "nearest_neighbours_Å": {"Ni–P": 2.12, "La–P": 2.96}, "neighbours": {"La1": "6 P at 3.00 Å, 12 Ni (6 at 3.07, 3 at 3.12 and 3 at 3.23 Å) and 2 La at 3.77 Å [LaP₆ trigonal prism; 3 more P at 3.67 Å]", "La2": "6 P at 2.96 Å, 9 Ni (6 at 3.00 and 3 at 3.14 Å) and 2 La at 3.77 Å [LaP₆ trigonal prism; 3 more P at 3.66 Å]", "Ni1": "4 P (1 at 2.29, 2 at 2.31 and 1 at 2.32 Å), 5 Ni (1 at 2.45, 2 at 2.75 and 2 at 2.90 Å) and 3 La (2 at 3.00 and 1 at 3.23 Å) [NiP₄ tetrahedron, angles 107 to 118°]", "Ni2": "4 P (1 at 2.12, 1 at 2.19 and 2 at 2.35 Å), 7 Ni at 2.45 to 2.70 Å and 1 La at 3.12 Å [NiP₄ tetrahedron, uneven bonds, angles 99 to 113°]", "Ni3": "4 P (2 at 2.27, 1 at 2.34 and 1 at 2.41 Å), 5 Ni (1 at 2.61, 2 at 2.64 and 2 at 2.75 Å) and 3 La (2 at 3.07 and 1 at 3.14 Å) [NiP₄ tetrahedron, angles 106 to 116°]", "Ni4": "5 P (1 at 2.26, 2 at 2.48 and 2 at 2.63 Å) and 9 Ni at 2.61 to 2.90 Å", "P1": "9 Ni (3 at 2.12 and 6 at 2.48 Å)", "P2": "7 Ni (5 at 2.19 to 2.32 and 2 at 2.63 Å) and 2 La at 2.96 Å", "P3": "7 Ni at 2.26 to 2.41 Å and 2 La at 3.00 Å"}, "lowest_mixture_of_other_formulas": [{"formula": "LaNi5P3", "space_group": "Cmcm", "share_of_atoms": 0.857, "formation_energy_eV_per_atom": -0.864, "structure_is_from": "the Materials Project"}, {"formula": "Ni2P", "space_group": "Fm-3m", "share_of_atoms": 0.143, "formation_energy_eV_per_atom": -0.524, "structure_is_from": "Alexandria"}], "energy_above_that_mixture_meV_per_atom": 60}, "structure": {"cell": {"a": 9.079, "c": 3.773}, "sites": [["La", "1a", 0, 0, 0], ["La", "1d", "1/3", "2/3", 0.5], ["Ni", "3j", 0.0965, 0.3936, 0], ["Ni", "3j", 0.3968, 0.2094, 0], ["Ni", "3k", 0.0428, 0.7579, 0.5], ["Ni", "3k", 0.5544, 0.129, 0.5], ["P", "1e", "2/3", "1/3", 0], ["P", "3j", 0.0676, 0.6333, 0], ["P", "3k", 0.2729, 0.0361, 0.5]], "relaxed_in": "r²SCAN", "before_relaxation": {"source": "a calculated one from the Alexandria database", "space_group": "P-6", "cell": {"a": 9.136, "c": 3.79}, "sites": [["La", "1a", 0, 0, 0], ["La", "1d", "1/3", "2/3", 0.5], ["Ni", "3j", 0.0984, 0.3928, 0], ["Ni", "3j", 0.3958, 0.2092, 0], ["Ni", "3k", 0.0436, 0.7585, 0.5], ["Ni", "3k", 0.5522, 0.1262, 0.5], ["P", "1e", "2/3", "1/3", 0], ["P", "3j", 0.0676, 0.6306, 0], ["P", "3k", 0.2706, 0.0362, 0.5]]}}, "notes_on_the_results": {"notes": ["Through its 6 P, each La shares faces with 2 La, edges with 12 Ni, and corners with 18 Ni. Through their 4 P, Ni1 and Ni3 each share edges with 3 La and 5 Ni, and corners with 2 La and 14 Ni (Ni–P–Ni 107 to 150°). Through its 4 P, Ni2 shares edges with 1 La and 7 Ni, and corners with 4 La and 12 Ni (Ni–P–Ni 107 to 150°). Through its 5 P, Ni4 shares edges with 1 La and 11 Ni, and corners with 4 La and 12 Ni (Ni–P–Ni 107 to 142°).", "The Ni₂P in the mixture lies 33 meV per atom below a measured form, which is in space group P-62m (COD 1537576).", "The relaxed crystal is itself among the listed phases, one built by analogy with a form of Pr₂Ni₁₂P₇.", "No lower state came from starting with parallel spins."]}, "run_times": {"relaxation_and_ground_state": ["The learned potential PET-OMat, first guess at the structure, which DFT may not use (21 atoms): 10 s on 4 vCPUs (AMD EPYC).", "r²SCAN single point, 2 runs (21 atoms): 32 s (160 k-points, light settings) and 62 s (54 k-points, spin-polarised) on 4 vCPUs (Intel Xeon).", "r²SCAN single point, 3 runs (21 atoms): from 20 s (160 k-points, spin-polarised, light settings) to 43 s (468 k-points) on 16 vCPUs (Intel Xeon), summing to 86 s.", "r²SCAN relaxation (21 atoms, 160 k-points, 5 steps): 26 s on 16 vCPUs (Intel Xeon).", "r²SCAN single point with band energies (21 atoms, 275 k-points, bands at 132 k-points): 46 s on 16 vCPUs (Intel Xeon).", "Together these used 49 vCPU-minutes."]}}